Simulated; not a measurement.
{"formula": "Ca2Y3Te6", "space_group": "C2/m", "property": "electric field gradients and quadrupole couplings", "method": {"name": "r²SCAN+rVV10", "program": "dft", "known_error": "In our tests on 74 crystals, 83 quadrupole couplings of various elements lay typically 10% from the measured ones, and within 25% four times in five, though small ones can be far off."}, "notes": ["The gradients are for atoms at rest. Vzz is the tensor's principal value of largest size. A coupling is the size of eQVzz/h, for the isotope's tabulated quadrupole moment Q (Stone, IAEA, INDC(NDS)-0833, 2021). A site's number counts its element's sites in the structure's order.", "Spin–orbit coupling is left out, which can move the gradients at and beside Te. In our tests it moved some heavy elements' by next to nothing, and Bi's in Bi₂Se₃ by over half."], "caution": "Some of these results are doubtful; see the notes after them.", "values": {"sites": {"Ca": {"Vzz_1e21_V_per_m2": 0.04, "asymmetry": 0.12, "Vzz_axis": "at 53° to its shortest bond (to Te)", "isotope": "43Ca", "quadrupole_coupling_size_MHz": 0.04, "highest_NQR_line_MHz": 0.009}, "Y1": {"Vzz_1e21_V_per_m2": -1.68, "asymmetry": 0.64}, "Y2": {"Vzz_1e21_V_per_m2": 0.96, "asymmetry": 0.64}, "Te1": {"Vzz_1e21_V_per_m2": -2.34, "asymmetry": 0.23}, "Te2": {"Vzz_1e21_V_per_m2": -2.29, "asymmetry": 0.17}}}, "structure": {"cell": {"a": 7.538, "b": 13.052, "c": 7.691, "beta": 109.06}, "sites": [["Ca", "4g", 0, 0.1663, 0], ["Y", "2c", 0, 0, 0.5], ["Y", "4h", 0, 0.3323, 0.5], ["Te", "4i", 0.2551, 0, 0.2546], ["Te", "8j", 0.2492, 0.3352, 0.2535]], "relaxed_in": "r²SCAN+rVV10", "starting_structure": "a calculated one from the Alexandria database"}, "ground_state": {"method": "r²SCAN+rVV10", "program": "dft", "energy_above_hull_meV_per_atom": 4, "magnetic_order": "none"}, "notes_on_the_results": {"notes": ["At Ca, a coarser mesh of k-points changes the gradient by 12%.", "At Y1, Y2, Te1 and Te2, a coarser mesh of k-points may change the gradient by up to a quarter, or by 0.04 × 10²¹ V/m² where it is small."]}, "run_times": {"this_property": ["r²SCAN+rVV10 single point with electric field gradients, 2 runs (11 atoms): 19 s (256 k-points) and 25 s (525 k-points) on 16 vCPUs (AMD EPYC)."]}}